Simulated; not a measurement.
{"formula": "Zr3Pd4", "space_group": "R-3", "property": "optical response and colour of a metal", "method": {"name": "r²SCAN", "program": "dft", "known_error": "In our tests on 21 metals, its reflectance near 633 nm missed the measured one by 4 percentage points in the median, but by 19 to 28 in copper, TiN and AuAl₂, and in an earlier test by 38 in VN."}, "notes": ["The spectrum is that of independent particles, without local fields or spin–orbit coupling. The free electrons' damping isn't calculated, but taken as 0.1 eV. The transitions between bands are smeared by 0.1 eV, and their lifetimes, which would smooth peaks and dips, are left out.", "A reflectance is a flat surface's at normal incidence, and the colour is that of its mirror reflection in daylight. They and ε are means over polarisations. The film is free-standing and has that mean ε, and the sunlight is AM1.5G. The sphere is far smaller than the wavelength, and a value for a range is a mean over photon energy. The dip is the lowest clear local minimum from 390 to 750 nm, and its place is only rough.", "The lowest plasmon is taken as the first energy at which ε₁ rises through zero with an ε₂ under 2, or under 5 if that zero is sharp. The strongest peak of energy loss can lie far higher. Over 8 eV ε₁ often grazes zero, so the plasmon can be many eV wide, and another zero could have counted. Its energy hasn't been tested against measurement."], "values": {"unscreened_plasma_energy_of_free_electrons_eV": 2.71, "least_unscreened_plasma_energy_over_polarisations_eV": 2.37, "polarisation_of_plasmon_and_onset": "along c", "lowest_plasmon_eV": 12.69, "interband_onset_eV": null, "reflectance_percent": {"450 nm": 42, "550 nm": 43, "633 nm": 51, "650 nm": 53}, "permittivity_at_633_nm": {"ε1": -1.4, "ε2": 15}, "dip_in_reflectance": {"wavelength_nm": 480, "reflectance_percent": 42}, "interband_ε2": {"0.5 eV": 84, "0.75 eV": 56, "1 eV": 39, "1.25 eV": 29, "1.5 eV": 23, "2 eV": 14, "3 eV": 14, "5 eV": 11}, "plasmonic_quality_−ε1/ε2_at_633_nm": 0.09, "colour_CIELAB": {"L*": 73, "a*": 5, "b*": 2, "C*": 5}, "sunlight_absorbed_by_an_opaque_piece_percent": 44, "daylight_through_a_10_nm_film_percent": 33, "width_of_hyperbolic_range_eV": 0.0, "absorption_of_a_small_sphere_in_water_um2_per_um3": {"400 to 700 nm": 15, "700 to 1350 nm": 5.6}, "mean_interband_ε2_from_800_to_2500_nm": 43}, "structure": {"cell": {"a": 12.562, "c": 5.549}, "sites": [["Zr", "18f", 0.0426, 0.2164, 0.2236], ["Pd", "3a", 0, 0, 0], ["Pd", "3b", 0, 0, 0.5], ["Pd", "18f", 0.054, 0.2695, 0.7078]], "relaxed_in": "r²SCAN", "starting_structure": "a calculated one from the Materials Project"}, "ground_state": {"method": "r²SCAN", "program": "dft", "energy_above_hull_meV_per_atom": 19, "magnetic_order": "none"}, "notes_on_the_results": {"notes": ["The free electrons' plasma energy is 2.71 eV (2.4 across c and 3.3 along c). The plasmon is given for light polarised along c, where the crystal conducts best. That polarisation's ε₁ first rises through zero at 2.01 eV, but with an ε₂ of 15 that is too damped to count as a plasmon. The lowest zero that is sharp, or has little loss, is the plasmon at 12.69 eV.", "Up to 8 eV, the mean ε₂ of the transitions between bands has a local peak of 16 at 3.4 eV. For light polarised along c, the ε₂ of the transitions between bands is already over 1 at 0.3 eV, the lowest energy that is looked at, so no onset is given. A clear window, in which it stays under 1 just above the plasmon, is looked for only where the plasmon lies under 5 eV.", "The absorption of a small sphere of it in water has no strong, clear peak between 0.5 and 5 eV, but rises to 45 μm² per μm³ by 5 eV. The sphere's plasmon needs ε₁ near −3.5 and a small ε₂.", "From 2.01 eV to 2.08 eV, ε₁ is negative for one polarisation and positive for another, and that is the widest of several such stretches. But to count as hyperbolic it has to be larger in size than ε₂ in both, and no such range is 0.05 eV wide. Within that stretch it comes nearest at 2.05 eV, where ε is −0.55 + 13i across c and 0.47 + 15i along c."]}, "run_times": {"this_property": ["r²SCAN single point with independent-particle optics (14 atoms, 288 k-points, 144 empty bands): 47 min on 16 vCPUs (AMD EPYC)."]}}